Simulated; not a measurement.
{"material": "amorphous SiO₂/largely crystalline HfO₂ with an oxide layer of 75% Ba and 25% Ca", "family": "dipole layers between amorphous silica and largely crystalline hafnia", "design": {"dopant": "Ca", "codopant": "Ba", "share": 75}, "added_cations_1e14_per_cm2": {"Ba": 5.44, "Ca": 1.81}, "method": "Learned potentials made this structure. NEP89 quenched the two films, and PET-MAD relaxed them, and then, with every mass set to 25 u, melted the middle of the stack at 5000 K, held it at 3200 K for 4.5 ps, cooled it to 1400 K in 9 ps and then to 100 K, and relaxed it. r²SCAN at 500 eV (PAW, Γ point, dipole correction) then relaxed it for up to 12 steps, towards 0.12 eV/Å. Atoms tagged 0 stayed where the potentials put them, and those tagged 2 moved as one body. The undoped stacks' and crystalline oxides' values were calculated beforehand in the DFT code, with the same PAW files. A threshold shift is the vacuum step of a blank, which is the same stack with a layer of HfO₂, less this stack's.", "check_against_measurements": "This method missed its check: for six elements, differences between mean shifts were 0.32 V off, where 0.25 was allowed and predicting no change gives 0.44. That supports a large change's direction, and not its size. The other quantities are unchecked. No measured shift was compared for Ba. No measured shift was compared for Ca.", "limits": "There is no silicon channel, gate metal or fixed charge, and the layer was put at the interface by hand. The potentials have no explicit long-range electrostatics. PET-MAD's energies favour large dipoles more than r²SCAN's do, so it probably exaggerates differences between layers. The slab's free faces can set its gap. The melt's height is fixed by an assumed volume for each oxide, which the added thickness mostly repeats.", "note": "This is one small glass. Its step scatters from glass to glass by 0.6 to 1.2 V, depending on the layer, so only the mean of many is a prediction. A state's shares are as the DFT code divides it among the atoms, and another division would give other shares.", "zero_of_the_shifts": "The blank only adds HfO₂ to HfO₂, which should shift nothing, yet its vacuum step lies 0.26 ± 0.05 V from that of the stack with no layer, for an unknown cause. So the zero of these shifts is unsure by about that much, and those from the blank were mostly more negative than the measured ones.", "threshold_shift_of_all_cells_V": {"mean": -1.33, "standard_error": 0.085, "cells": 128, "mean_from_the_stack_with_no_layer": -1.065}, "r2SCAN": {"vacuum_step_hafnia_less_silica_eV": -0.306, "slab_gap_eV": 4.317, "highest_filled_state_shares": {"Si": 0.0, "O": 0.93, "Hf": 0.04, "Ba": 0.02, "Ca": 0.0}, "lowest_empty_state_shares": {"Si": 0.19, "O": 0.71, "Hf": 0.03, "Ba": 0.06, "Ca": 0.02}, "threshold_shift_V": -1.607, "largest_force_left_eV_per_angstrom": 1.257, "dopants": {"Ba": {"effective_coordination_number": 5.65, "oxygen_bond_angstrom": 2.684, "share_of_its_oxygens_on_Si": 0.52, "share_of_its_oxygens_on_Hf": 0.52}, "Ca": {"effective_coordination_number": 5.13, "oxygen_bond_angstrom": 2.381, "share_of_its_oxygens_on_Si": 0.45, "share_of_its_oxygens_on_Hf": 0.73}}, "Si_O_Si_bridges": 43, "oxygens_on_one_Si": 10, "O_O_bonds": 0}, "structure_from_the_learned_potentials": {"cell_angstrom": [10.5, 10.5, 29.0], "elements": "Si Si O O O O Si Si O Si Si Si O O Si O O O O O Si Si Si O Si Si O O Si Si O Si O O O O O Si Si O O O O O O O O O O O Si O Si O O O Si O O O Si O O O O O O O O Si Si O O O O O O O O Hf Hf O Hf Hf O O Hf O O Hf Hf O O O Hf O O O O O O O Hf O O Hf Hf Hf Hf O O Hf Hf O O O Hf Hf O O O O O O Hf O O Hf Hf O O O O Hf O O Hf O O O Hf O Hf O Ba Ca O O O O Ca O O O O Ba Ba Ba Ba Ba", "tags": "0101000101110111110101010110000011101111000110111011010110100001100110101222221122222221122112121212111111122221122122211121221212122111112211111111111111111111", "positions_angstrom": [[0.085, 1.847, 6.092], [0.984, 8.096, 9.084], [5.733, 1.923, 8.755], [9.481, 10.49, 11.436], [9.48, 2.924, 5.461], [9.494, 8.159, 6.032], [8.336, 3.964, 6.088], [0.348, 9.589, 11.743], [6.788, 7.422, 5.802], [2.993, 2.973, 11.172], [6.933, 1.656, 9.845], [2.895, 0.296, 12.536], [6.843, 3.628, 5.513], [3.031, 6.876, 11.45], [4.041, 8.146, 11.207], [3.247, 4.34, 12.04], [5.294, 7.91, 12.222], [0.048, 8.567, 12.914], [8.656, 5.58, 5.984], [7.529, 9.215, 12.606], [0.212, 9.227, 6.383], [0.13, 3.717, 11.1], [4.4, 2.756, 8.36], [7.568, 1.628, 13.282], [8.275, 7.118, 6.464], [8.743, 7.158, 9.566], [1.106, 8.952, 10.452], [4.267, 8.167, 5.021], [3.259, 9.254, 5.771], [3.869, 7.798, 8.139], [1.657, 8.867, 5.66], [5.261, 3.991, 5.774], [7.329, 4.305, 13.132], [8.225, 6.085, 10.603], [7.058, 6.863, 13.77], [4.216, 2.88, 5.149], [3.513, 9.608, 11.599], [6.691, 9.511, 16.204], [6.457, 8.258, 13.376], [3.723, 3.267, 9.742], [1.594, 2.156, 5.543], [10.28, 0.24, 5.896], [2.362, 7.375, 8.567], [4.574, 7.986, 9.645], [3.61, 1.683, 11.937], [8.092, 7.309, 8.084], [8.38, 1.561, 9.131], [1.414, 2.728, 11.012], [7.044, 2.85, 10.97], [3.715, 9.208, 7.342], [7.868, 2.962, 12.48], [8.373, 8.635, 10.139], [5.203, 6.975, 5.7], [9.526, 3.237, 12.194], [8.313, 3.641, 7.668], [6.823, 0.231, 10.612], [8.03, 9.786, 11.179], [0.012, 2.103, 7.694], [10.354, 6.977, 9.315], [4.516, 6.73, 7.14], [3.172, 1.799, 5.82], [5.078, 5.465, 5.074], [3.427, 1.845, 7.431], [0.813, 5.172, 11.484], [9.942, 3.727, 9.664], [3.462, 0.288, 5.264], [4.916, 3.97, 7.386], [3.237, 0.223, 14.084], [5.971, 9.115, 14.668], [9.313, 2.744, 8.562], [2.233, 5.663, 12.227], [0.502, 9.185, 8.002], [0.935, 1.963, 15.671], [4.293, 4.27, 22.166], [1.816, 2.515, 23.924], [4.626, 6.02, 23.978], [9.875, 2.513, 23.979], [1.817, 6.017, 23.925], [5.391, 3.907, 18.588], [9.709, 6.099, 18.275], [3.183, 9.517, 22.451], [7.065, 9.518, 23.923], [5.77, 7.766, 23.553], [0.519, 4.262, 23.554], [4.293, 0.768, 22.167], [1.765, 7.768, 21.966], [0.518, 7.764, 23.552], [7.065, 3.048, 16.433], [0.652, 9.922, 16.448], [0.521, 0.763, 23.554], [8.434, 9.516, 22.451], [2.539, 4.443, 18.191], [5.767, 9.337, 19.96], [9.545, 0.764, 22.166], [5.489, 2.303, 17.237], [7.016, 7.763, 21.966], [2.942, 9.541, 20.248], [1.816, 9.515, 23.924], [2.771, 0.787, 18.192], [7.067, 6.019, 23.926], [6.279, 0.575, 16.192], [8.286, 4.602, 18.314], [1.621, 4.102, 19.881], [5.852, 6.251, 19.411], [5.497, 0.953, 18.721], [1.757, 7.75, 19.759], [4.12, 5.684, 18.461], [3.182, 6.019, 22.451], [5.768, 0.766, 23.554], [4.625, 9.516, 23.978], [7.063, 2.515, 23.923], [4.284, 9.636, 18.487], [9.768, 9.396, 17.831], [9.876, 6.014, 23.976], [1.765, 4.266, 21.968], [3.33, 7.701, 18.465], [8.432, 2.513, 22.452], [8.433, 6.014, 22.451], [4.623, 2.52, 23.979], [8.293, 9.449, 20.388], [2.863, 2.524, 20.416], [0.603, 7.68, 18.048], [9.543, 4.262, 22.167], [7.764, 2.525, 20.173], [3.183, 2.518, 22.451], [7.015, 0.766, 21.967], [0.47, 5.814, 19.8], [5.768, 4.268, 23.555], [2.424, 0.712, 16.167], [7.013, 4.268, 21.968], [0.463, 9.764, 19.479], [1.766, 0.768, 21.966], [9.544, 7.765, 22.164], [7.088, 7.83, 19.789], [8.203, 6.074, 20.391], [2.963, 5.988, 20.327], [7.164, 0.554, 19.81], [3.639, 9.61, 16.551], [4.294, 7.768, 22.164], [9.875, 9.514, 23.978], [1.64, 0.885, 19.828], [10.186, 5.462, 16.485], [6.998, 4.453, 19.806], [8.546, 0.511, 18.29], [5.996, 5.378, 11.306], [5.477, 1.103, 14.237], [1.879, 5.987, 13.722], [8.5, 7.725, 18.26], [6.035, 8.726, 17.463], [4.284, 5.84, 16.528], [9.132, 2.623, 17.71], [1.304, 0.302, 12.299], [8.3, 9.302, 16.063], [3.967, 2.186, 15.93], [0.457, 2.514, 19.315], [2.025, 4.194, 15.728], [9.626, 0.42, 14.43], [6.818, 5.549, 16.03], [9.48, 6.275, 13.29], [2.242, 7.684, 15.912]]}, "structure_after_r2SCAN": {"cell_angstrom": [10.5, 10.5, 29.0], "elements": "Si Si O O O O Si Si O Si Si Si O O Si O O O O O Si Si Si O Si Si O O Si Si O Si O O O O O Si Si O O O O O O O O O O O Si O Si O O O Si O O O Si O O O O O O O O Si Si O O O O O O O O Hf Hf O Hf Hf O O Hf O O Hf Hf O O O Hf O O O O O O O Hf O O Hf Hf Hf Hf O O Hf Hf O O O Hf Hf O O O O O O Hf O O Hf Hf O O O O Hf O O Hf O O O Hf O Hf O Ba Ca O O O O Ca O O O O Ba Ba Ba Ba Ba", "tags": "0101000101110111110101010110000011101111000110111011010110100001100110101222221122222221122112121212111111122221122122211121221212122111112211111111111111111111", "positions_angstrom": [[0.085, 1.847, 6.092], [0.955, 8.045, 9.064], [5.733, 1.923, 8.755], [9.444, 10.34, 11.295], [9.48, 2.924, 5.461], [9.494, 8.159, 6.032], [8.336, 3.964, 6.088], [0.35, 9.58, 11.7], [6.788, 7.422, 5.802], [2.952, 2.905, 11.137], [6.952, 1.513, 9.778], [2.952, 0.177, 12.39], [6.843, 3.628, 5.513], [3.005, 6.763, 11.298], [4.093, 7.975, 11.151], [3.248, 4.248, 12.03], [5.286, 7.595, 12.206], [0.116, 8.702, 12.984], [8.656, 5.58, 5.984], [7.337, 9.143, 12.562], [0.212, 9.227, 6.383], [0.052, 3.717, 11.185], [4.4, 2.756, 8.36], [7.744, 1.256, 13.131], [8.275, 7.118, 6.464], [8.727, 6.912, 9.528], [1.084, 8.844, 10.457], [4.267, 8.167, 5.021], [3.259, 9.254, 5.771], [3.869, 7.798, 8.139], [1.657, 8.867, 5.66], [5.261, 3.991, 5.774], [7.012, 3.836, 13.244], [8.183, 5.611, 10.193], [7.439, 6.509, 13.203], [4.216, 2.88, 5.149], [3.606, 9.46, 11.519], [7.252, 8.874, 15.918], [6.639, 7.837, 13.169], [3.655, 3.248, 9.705], [1.594, 2.156, 5.543], [10.28, 0.24, 5.896], [2.362, 7.375, 8.567], [4.637, 7.909, 9.598], [3.611, 1.582, 11.8], [8.092, 7.309, 8.084], [8.387, 1.52, 9.044], [1.36, 2.738, 11.097], [7.058, 2.62, 10.973], [3.715, 9.208, 7.342], [7.831, 2.701, 12.49], [8.312, 8.236, 10.392], [5.203, 6.975, 5.7], [9.438, 3.204, 12.245], [8.313, 3.641, 7.668], [6.873, 0.019, 10.406], [8.001, 9.598, 11.149], [0.012, 2.103, 7.694], [10.353, 6.894, 9.254], [4.516, 6.73, 7.14], [3.172, 1.799, 5.82], [5.078, 5.465, 5.074], [3.427, 1.845, 7.431], [0.75, 5.15, 11.656], [9.961, 3.657, 9.702], [3.462, 0.288, 5.264], [4.916, 3.97, 7.386], [3.373, 0.01, 13.919], [6.228, 8.337, 14.642], [9.313, 2.744, 8.562], [2.273, 5.595, 12.181], [0.502, 9.185, 8.002], [1.469, 1.81, 15.835], [5.068, 3.907, 21.835], [2.591, 2.152, 23.593], [5.4, 5.657, 23.647], [10.65, 2.15, 23.648], [2.592, 5.654, 23.594], [6.26, 3.568, 18.014], [10.413, 5.766, 18.039], [3.958, 9.154, 22.12], [7.84, 9.155, 23.592], [6.545, 7.403, 23.222], [1.294, 3.899, 23.223], [5.068, 0.405, 21.836], [2.54, 7.404, 21.634], [1.293, 7.4, 23.222], [8.058, 2.448, 16.065], [1.308, 9.617, 16.254], [1.296, 0.4, 23.223], [9.208, 9.153, 22.12], [3.3, 4.085, 17.847], [6.515, 9.056, 19.725], [10.32, 0.401, 21.835], [6.372, 1.823, 16.786], [7.79, 7.4, 21.635], [3.696, 9.177, 19.948], [2.591, 9.152, 23.593], [3.45, 0.47, 17.985], [7.842, 5.656, 23.594], [7.059, -0.008, 15.764], [9.051, 4.22, 17.967], [2.407, 3.766, 19.574], [6.571, 5.842, 19.176], [6.298, 0.607, 18.352], [2.557, 7.35, 19.451], [4.892, 5.303, 18.111], [3.957, 5.656, 22.12], [6.543, 0.403, 23.222], [5.4, 9.153, 23.647], [7.838, 2.152, 23.592], [5.008, 9.354, 18.277], [10.543, 9.02, 17.718], [10.651, 5.651, 23.645], [2.54, 3.903, 21.637], [4.128, 7.361, 18.157], [9.207, 2.15, 22.121], [9.208, 5.651, 22.12], [5.398, 2.156, 23.648], [9.06, 9.089, 20.012], [3.639, 2.177, 20.086], [1.379, 7.322, 17.788], [10.318, 3.899, 21.836], [8.537, 2.158, 19.847], [3.958, 2.155, 22.12], [7.79, 0.402, 21.636], [1.236, 5.448, 19.51], [6.543, 3.904, 23.224], [2.92, 0.436, 16.021], [7.788, 3.905, 21.637], [1.211, 9.405, 19.279], [2.54, 0.405, 21.635], [10.319, 7.402, 21.833], [7.761, 7.485, 19.458], [8.971, 5.712, 20.022], [3.747, 5.6, 19.977], [7.95, 0.212, 19.474], [4.417, 9.495, 16.311], [5.069, 7.405, 21.834], [10.65, 9.151, 23.647], [2.336, 0.579, 19.593], [10.879, 5.173, 16.229], [7.772, 4.082, 19.445], [9.309, 0.148, 17.859], [6.111, 5.135, 11.244], [5.775, 0.352, 13.981], [2.176, 5.988, 13.704], [9.239, 7.394, 17.984], [6.715, 8.284, 17.33], [4.98, 5.514, 16.171], [10.096, 2.313, 17.383], [1.37, 0.282, 12.146], [8.789, 8.49, 15.569], [4.732, 1.812, 15.621], [1.184, 2.194, 19.119], [2.788, 3.91, 15.38], [9.649, 0.334, 14.637], [7.4, 4.912, 15.602], [10.022, 6.654, 14.122], [3.25, 7.476, 15.649]]}, "run_times": ["melt and quench of 2 cells with the learned potential PET-MAD, 64 runs (160 atoms): 2,040 to 4,809 s each on 4 vCPUs (AMD EPYC, Intel Xeon).", "r²SCAN relaxation, 128 runs (160 atoms): 93 to 1,182 s each on 16 vCPUs (AMD EPYC, Intel Xeon).", "HSE06 single point, 4 runs (160 atoms): 399 to 710 s each on 16 vCPUs (AMD EPYC, Intel Xeon)."]}